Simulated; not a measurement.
{"material": "WSSe on MoTeS", "family": "stacked monolayers of transition-metal dichalcogenides", "design": {"first": "MoTeS", "second": "WSSe"}, "what": "The band offsets of one monolayer on another. The barrier for an electron is the second sheet's conduction edge less the first's, and for a hole the first's valence edge less the second's. Where a sheet's two faces are of different elements, the one named last faces the other sheet. A polar sheet's free structure may be given either way up. No sheet's stability was tested. Structures are Cartesian, in Å.", "method": "Each free sheet is relaxed in r²SCAN+rVV10 within its structure type, after a rough relaxation in PBEsol. Its band edges against the vacuum are HSE06's, with r²SCAN's shift by spin–orbit coupling. A slightly strained common cell, relaxed in r²SCAN+rVV10, adds the dipole that joining makes. It stands for a twisted or incommensurate stack, on which the spacing and binding depend. The sheets' mixing of states and screening of each other are left out, as are excitons, and an alloy is one ordered cell. All is in VASP, without spin polarisation.", "check_against_measurements": {"summary": "Five measured barriers for electrons, all between dichalcogenides of Mo, W or Pt, were missed by 0.07 eV on average, and the difference between two that share a sheet by 0.13 eV, against 0.29 for predicting no change. Three are differences of excitons' energies that neglect their binding, so are probably too small (Baranowski 2017, Catanzaro 2023, Zhao 2024), one is converted from a valence offset (Li 2021, with Goryca 2019's gaps), and the only one from tunnelling spectra was missed by 0.26 eV (Zhang 2025). No polar sheet, no sheet of Zr, Hf or Pd, and no gap or binding energy was checked.", "properties": {"barrier for electrons": {"bar": "missed, with only five measured junctions and four independent changes, where it asks for six of each (their error in a change was 0.13 eV, against 0.29 for predicting none)", "least_change_taken_as_resolved": "0.3 eV"}}, "failed": {"barrier for holes": "an error in a change of 1.12 eV, against a bar of 0.35 and 1.07 for predicting no change, mostly through three doubtful measurements among nine"}}, "first": {"name": "MoTeS", "formula": "MoTeS", "structure_type": "trigonal prisms, like MoS₂", "edges_against_the_facing_vacuum_eV": {"r2SCAN": {"valence": -6.036, "conduction": -4.918}, "HSE06": {"valence": -6.316, "conduction": -4.807}, "HSE06_with_spin_orbit_shift": {"valence": -6.302, "conduction": -4.812}}, "edges_in_this_cell's_zone": ["0.06 Å⁻¹ from Γ", "K"], "gap_eV": 1.49, "least_direct_gap_eV": 1.747, "vacuum_rise_from_far_to_facing_side_eV": 1.564, "before_relaxing": {"symbols": ["S", "Mo", "Te"], "cell": [[3.1571, 0.0, 0.0], [-1.57855, 2.734129, 0.0], [0.0, 0.0, 17.622371]], "positions": [[-0.0, 1.822753, 7.0], [0.0, 0.0, 8.576602], [-0.0, 1.822753, 10.622371]]}, "relaxed": {"symbols": ["S", "Mo", "Te"], "cell": [[3.353592, 0.0, 0.0], [-1.676796, 2.904296, 0.0], [0.0, 0.0, 17.358721]], "positions": [[-0.0, 1.936197, 7.0], [-0.0, 0.0, 8.468787], [-0.0, 1.936197, 10.358721]]}}, "second": {"name": "WSSe", "formula": "WSeS", "structure_type": "trigonal prisms, like MoS₂", "edges_against_the_facing_vacuum_eV": {"r2SCAN": {"valence": -5.272, "conduction": -3.432}, "HSE06": {"valence": -5.459, "conduction": -3.272}, "HSE06_with_spin_orbit_shift": {"valence": -5.229, "conduction": -3.325}}, "edges_in_this_cell's_zone": ["K", "K"], "gap_eV": 1.904, "least_direct_gap_eV": 1.904, "vacuum_rise_from_far_to_facing_side_eV": -0.709, "before_relaxing": {"symbols": ["S", "W", "Se"], "cell": [[3.1702, 0.0, 0.0], [-1.5851, 2.745474, 0.0], [0.0, 0.0, 17.387262]], "positions": [[0.0, 1.830316, 7.0], [0.0, 0.0, 8.583144], [0.0, 1.830316, 10.387262]]}, "relaxed": {"symbols": ["S", "W", "Se"], "cell": [[3.237731, 0.0, 0.0], [-1.618866, 2.803957, 0.0], [0.0, 0.0, 17.230382]], "positions": [[-0.0, 1.869305, 7.0], [-0.0, 0.0, 8.529773], [-0.0, 1.869305, 10.230382]]}}, "alignment": "type II, with electrons in MoTeS and holes in WSSe, 0.54 eV apart", "barriers_from_first_into_second_eV": {"electron": 1.365, "hole": -0.951}, "stack": {"principal_strains": [[0.0024, 0.0024], [-0.0024, -0.0024]], "spacing_A": 3.444, "rigid_binding_meV_per_A2": 18.01, "rise_of_second_sheet_by_the_dipole_eV": -0.122, "before_relaxing": {"symbols": ["S", "Mo", "Te", "S", "Mo", "Te", "S", "Mo", "Te", "S", "Mo", "Te", "S", "Mo", "Te", "S", "Mo", "Te", "S", "Mo", "Te", "S", "Mo", "Te", "S", "Mo", "Te", "S", "Mo", "Te", "S", "Mo", "Te", "S", "Mo", "Te", "S", "W", "Se", "S", "W", "Se", "S", "W", "Se", "S", "W", "Se", "S", "W", "Se", "S", "W", "Se", "S", "W", "Se", "S", "W", "Se", "S", "W", "Se", "S", "W", "Se", "S", "W", "Se", "S", "W", "Se", "S", "W", "Se"], "cell": [[11.645528, 0.0, 0.0], [-5.822765, 10.085324, 0.0], [0.0, 0.0, 23.928103]], "positions": [[-0.970461, 8.404437, 10.358721], [-2.911382, 8.404437, 8.889934], [-0.970461, 8.404437, 7.0], [-0.970461, 5.042662, 10.358721], [-2.911382, 5.042662, 8.889934], [-0.970461, 5.042662, 7.0], [1.940921, 6.723549, 10.358721], [-0.0, 6.723549, 8.889934], [1.940921, 6.723549, 7.0], [4.852303, 8.404437, 10.358721], [2.911382, 8.404437, 8.889934], [4.852303, 8.404437, 7.0], [1.940921, 3.361775, 10.358721], [-0.0, 3.361775, 8.889934], [1.940921, 3.361775, 7.0], [4.852303, 5.042662, 10.358721], [2.911382, 5.042662, 8.889934], [4.852303, 5.042662, 7.0], [-3.881843, 6.723549, 10.358721], [5.822764, 6.723549, 8.889934], [-3.881843, 6.723549, 7.0], [1.940921, 0.0, 10.358721], [0.0, 0.0, 8.889934], [1.940921, 0.0, 7.0], [4.852303, 1.680887, 10.358721], [2.911382, 1.680887, 8.889934], [4.852303, 1.680887, 7.0], [7.763685, 3.361775, 10.358721], [5.822764, 3.361775, 8.889934], [7.763685, 3.361775, 7.0], [7.763685, 0.0, 10.358721], [5.822764, 0.0, 8.889934], [7.763685, 0.0, 7.0], [-0.970461, 1.680887, 10.358721], [8.734146, 1.680887, 8.889934], [-0.970461, 1.680887, 7.0], [8.372288, 1.204392, 16.928103], [9.716003, 2.497382, 15.39833], [8.372288, 1.204392, 13.697721], [6.132763, 3.531775, 16.928103], [7.476479, 4.824765, 15.39833], [6.132763, 3.531775, 13.697721], [5.236954, 0.428598, 16.928103], [6.580669, 1.721588, 15.39833], [5.236954, 0.428598, 13.697721], [3.893239, 5.859157, 16.928103], [5.236954, 7.152147, 15.39833], [3.893239, 5.859157, 13.697721], [2.997429, 2.75598, 16.928103], [4.341144, 4.048971, 15.39833], [2.997429, 2.75598, 13.697721], [-3.721145, 9.738128, 16.928103], [3.445334, 0.945794, 15.39833], [-3.721145, 9.738128, 13.697721], [1.653714, 8.18654, 16.928103], [2.997429, 9.47953, 15.39833], [1.653714, 8.18654, 13.697721], [0.757904, 5.083363, 16.928103], [2.101619, 6.376353, 15.39833], [0.757904, 5.083363, 13.697721], [-0.137905, 1.980186, 16.928103], [1.20581, 3.273177, 15.39833], [-0.137905, 1.980186, 13.697721], [4.789048, 8.962334, 16.928103], [0.31, 0.17, 15.39833], [4.789048, 8.962334, 13.697721], [-1.481621, 7.410745, 16.928103], [-0.137905, 8.703736, 15.39833], [-1.481621, 7.410745, 13.697721], [9.268098, 4.307569, 16.928103], [-1.033715, 5.600559, 15.39833], [9.268098, 4.307569, 13.697721], [7.028573, 6.634951, 16.928103], [-3.27324, 7.927941, 15.39833], [7.028573, 6.634951, 13.697721]]}, "relaxed": {"symbols": ["S", "Mo", "Te", "S", "Mo", "Te", "S", "Mo", "Te", "S", "Mo", "Te", "S", "Mo", "Te", "S", "Mo", "Te", "S", "Mo", "Te", "S", "Mo", "Te", "S", "Mo", "Te", "S", "Mo", "Te", "S", "Mo", "Te", "S", "Mo", "Te", "S", "W", "Se", "S", "W", "Se", "S", "W", "Se", "S", "W", "Se", "S", "W", "Se", "S", "W", "Se", "S", "W", "Se", "S", "W", "Se", "S", "W", "Se", "S", "W", "Se", "S", "W", "Se", "S", "W", "Se", "S", "W", "Se"], "cell": [[11.645528, 0.0, 0.0], [-5.822765, 10.085324, 0.0], [0.0, 0.0, 24.036583]], "positions": [[-0.968329, 8.407682, 10.354474], [-2.910864, 8.404753, 8.887355], [-0.970826, 8.404432, 7.000484], [-0.970699, 5.043881, 10.357051], [-2.910672, 5.042064, 8.887533], [-0.970552, 5.042587, 7.000674], [1.94151, 6.721551, 10.357399], [5.7e-05, 6.723529, 8.888694], [1.940897, 6.723712, 7.000708], [4.852456, 8.40085, 10.34897], [2.910578, 8.403923, 8.887847], [4.852379, 8.404629, 7.000109], [1.938217, 3.362979, 10.355306], [-0.000346, 3.361901, 8.888179], [1.940958, 3.361665, 7.00056], [4.85433, 5.04022, 10.355394], [2.911455, 5.042918, 8.888364], [4.852316, 5.042927, 7.000491], [-3.878257, 6.723644, 10.350617], [5.823323, 6.722931, 8.887234], [-3.882033, 6.72372, 7.000208], [1.940039, 0.002608, 10.347488], [-0.000651, -7.2e-05, 8.887094], [1.940772, -0.000102, 7.0], [4.852169, 1.683488, 10.355605], [2.911315, 1.682098, 8.887299], [4.852114, 1.680859, 7.000458], [7.763772, 3.360918, 10.356771], [5.823136, 3.361952, 8.887005], [7.763673, 3.361803, 7.000523], [7.762637, -0.001061, 10.355532], [5.822378, 0.000532, 8.887344], [7.763656, 1.5e-05, 7.000503], [10.67087, 1.680125, 10.35204], [8.73333, 1.680424, 8.887048], [10.675211, 1.680704, 7.000304], [8.372843, 1.20453, 17.034762], [9.716227, 2.498666, 15.501933], [8.374334, 1.206281, 13.796543], [6.132964, 3.531819, 17.035109], [7.4761, 4.824283, 15.502292], [6.1317, 3.531815, 13.795887], [5.237157, 0.42817, 17.03513], [6.580895, 1.721277, 15.50113], [5.237898, 0.425197, 13.796386], [3.893764, 5.859022, 17.035177], [5.23621, 7.152134, 15.503702], [3.891078, 5.861338, 13.796963], [2.997566, 2.755745, 17.034249], [4.341557, 4.04872, 15.501471], [2.999588, 2.754871, 13.797641], [-3.720987, 9.737452, 17.036583], [3.446909, 0.944884, 15.502925], [-3.720184, 9.735556, 13.804762], [1.653447, 8.186884, 17.035221], [2.996814, 9.480251, 15.503036], [1.652947, 8.187649, 13.796385], [0.758213, 5.083731, 17.035339], [2.101743, 6.37693, 15.502478], [0.758792, 5.083499, 13.795615], [-0.138367, 1.98079, 17.035244], [1.206708, 3.273694, 15.502668], [-0.134604, 1.982099, 13.799991], [4.789025, 8.962501, 17.036462], [0.310433, 0.17074, 15.504836], [4.788183, 8.964946, 13.803076], [-1.48197, 7.4105, 17.035574], [-0.138381, 8.703003, 15.502048], [-1.483595, 7.407379, 13.797994], [-2.377321, 4.307698, 17.035528], [-1.033685, 5.600253, 15.501969], [-2.377326, 4.30817, 13.795712], [7.028813, 6.634943, 17.036571], [-3.273885, 7.926231, 15.504307], [7.02479, 6.6348, 13.801184]]}}, "run_times": ["r²SCAN+rVV10 relaxation of a free sheet in VASP, on 10×10 k-points, 2 runs (3 atoms): 328 to 472 s each on 16 vCPUs (Intel Xeon).", "r²SCAN and HSE06 bands of a free sheet in VASP, on 18×18 k-points, 2 runs (3 atoms): 262 to 591 s each on 16 vCPUs (AMD EPYC, Intel Xeon).", "r²SCAN bands of a free sheet with spin–orbit coupling in VASP, on 36×36 k-points, 2 runs (3 atoms): 470 to 524 s each on 16 vCPUs (AMD EPYC, Intel Xeon).", "r²SCAN+rVV10 search for the stack's spacing in VASP, on 2×2 k-points (75 atoms): 2,863 s on 60 vCPUs (AMD EPYC).", "r²SCAN+rVV10 relaxation of the stack in VASP, on 2×2 k-points (75 atoms): 850 s on 60 vCPUs (Intel Xeon).", "r²SCAN+rVV10 energy and dipole of the stack in VASP, on 2×2 k-points (75 atoms): 559 s on 60 vCPUs (Intel Xeon).", "r²SCAN+rVV10 energy and dipole of the stack's lower sheet in VASP, on 2×2 k-points (36 atoms): 252 s on 60 vCPUs (Intel Xeon).", "r²SCAN+rVV10 energy and dipole of the stack's upper sheet in VASP, on 2×2 k-points (39 atoms): 481 s on 60 vCPUs (AMD EPYC)."]}